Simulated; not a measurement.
{"formula": "Ca3Ir4Ge4", "space_group": "Immm", "property": "optical response and colour of a metal", "method": {"name": "r²SCAN", "program": "dft", "known_error": "In our tests on 21 metals, its reflectance near 633 nm missed the measured one by 4 percentage points in the median, but by 19 to 28 in copper, TiN and AuAl₂, and in an earlier test by 38 in VN."}, "notes": ["The spectrum is that of independent particles, without local fields or spin–orbit coupling. The free electrons' damping isn't calculated, but taken as 0.1 eV. The transitions between bands are smeared by 0.1 eV, and their lifetimes, which would smooth peaks and dips, are left out.", "A reflectance is a flat surface's at normal incidence, and the colour is that of its mirror reflection in daylight. They and ε are means over polarisations. The film is free-standing and has that mean ε, and the sunlight is AM1.5G. The sphere is far smaller than the wavelength, and a value for a range is a mean over photon energy.", "The lowest plasmon is taken as the first energy at which ε₁ rises through zero with an ε₂ under 2, or under 5 if that zero is sharp. The strongest peak of energy loss can lie far higher. Over 8 eV ε₁ often grazes zero, so the plasmon can be many eV wide, and another zero could have counted. Its energy hasn't been tested against measurement."], "values": {"unscreened_plasma_energy_of_free_electrons_eV": 3.57, "least_unscreened_plasma_energy_over_polarisations_eV": 2.13, "polarisation_of_plasmon_and_onset": "along a", "lowest_plasmon_eV": 15.99, "interband_onset_eV": null, "reflectance_percent": {"450 nm": 50, "550 nm": 54, "633 nm": 55, "650 nm": 54}, "permittivity_at_633_nm": {"ε1": -0.52, "ε2": 20}, "interband_ε2": {"0.5 eV": 53, "0.75 eV": 40, "1 eV": 24, "1.25 eV": 21, "1.5 eV": 19, "2 eV": 20, "3 eV": 9.6, "5 eV": 5.4}, "plasmonic_quality_−ε1/ε2_at_633_nm": 0.03, "colour_CIELAB": {"L*": 79, "a*": 0, "b*": 4, "C*": 4}, "sunlight_absorbed_by_an_opaque_piece_percent": 45, "daylight_through_a_10_nm_film_percent": 27, "width_of_hyperbolic_range_eV": 0.14, "absorption_of_a_small_sphere_in_water_um2_per_um3": {"400 to 700 nm": 19, "700 to 1350 nm": 5.8}, "mean_interband_ε2_from_800_to_2500_nm": 31}, "structure": {"cell": {"a": 4.099, "b": 4.191, "c": 25.069}, "sites": [["Ca", "2a", 0, 0, 0], ["Ca", "4j", 0.5, 0, 0.146], ["Ir", "4i", 0, 0, 0.2494], ["Ir", "4j", 0.5, 0, 0.4006], ["Ge", "4i", 0, 0, 0.4493], ["Ge", "4j", 0.5, 0, 0.3033]], "relaxed_in": "r²SCAN", "starting_structure": "a calculated one from the Alexandria database"}, "ground_state": {"method": "r²SCAN", "program": "dft", "energy_above_hull_meV_per_atom": 44, "magnetic_order": "none"}, "notes_on_the_results": {"notes": ["The free electrons' plasma energy is 3.57 eV (4.8 along a, 3.2 along b and 2.1 along c). The plasmon is given for light polarised along a, where the crystal conducts best. That polarisation's ε₁ first rises through zero at 1.48 eV, but with an ε₂ of 16 that is too damped to count as a plasmon. The lowest zero that is sharp, or has little loss, is the plasmon at 15.99 eV.", "For light polarised along a, the ε₂ of the transitions between bands is already over 1 at 0.3 eV, the lowest energy that is looked at, so no onset is given. A clear window, in which it stays under 1 just above the plasmon, is looked for only where the plasmon lies under 5 eV.", "At 633 nm, by axis, ε is 0.50 + 25i along a, 6.8 + 16i along b and −8.9 + 20i along c. Depending on the polarisation, it reflects 57% along a, 45% along b and 63% along c, a contrast of 19 points by the unrounded values.", "The absorption of a small sphere of it in water has no strong, clear peak between 0.5 and 5 eV, but rises to 63 μm² per μm³ by 5 eV. The sphere's plasmon needs ε₁ near −3.5 and a small ε₂.", "From 0.31 eV to 0.45 eV the crystal is hyperbolic: ε₁ is negative for one polarisation and positive for another, and in both larger in size than ε₂. The loss matters least at 0.36 eV, where ε is −170 + 112i along a, −56 + 44i along b and 69 + 55i along c. Its lower end is set by the positive ε₁, and just beyond it ε is 51 + 52i along c. Its upper end is set by the positive ε₁, and just beyond it ε is 81 + 81i along c.", "The remaining notes are on the crystal's structure and ground state.", "The crystal lies 44 meV per atom above another structure of this formula, one from the Materials Project in space group I-43m."]}, "run_times": {"this_property": ["r²SCAN single point with independent-particle optics (11 atoms, 288 k-points, 178 bands, k·p interpolation between the k-points): 5.5 min on 4 vCPUs (Intel Xeon)."]}}